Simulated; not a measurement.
{"formula": "MgSb2O4", "space_group": "P4_2/mbc", "property": "point defect", "of": {"defect": "Mg on Sb's site"}, "method": {"name": "r²SCAN supercell at one k-point, searched from several starting structures in PBEsol, corrected for its size, and set against HSE06's band edges", "program": "VASP 6.6.1, with our DFT code for the band edges and the permittivity, and pydefect 0.10.1 for the correction", "known_error": "This sort of defect wasn't checked systematically, but donors' levels deeper than 0.1 eV were 0.4 eV from measured ones on average, and anion vacancies' 0.6 eV, and localised holes were up to 0.8 eV too deep; formation energies were 0.5 eV off for Schottky and Frenkel pairs, nearly all in halides, and a like calculation of neutral oxygen vacancies was 0.8 eV off."}, "notes": ["Charges from +1 to −1 were calculated, in a supercell of 56 atoms whose images lie 10.4 Å apart. There, at one mean-value k-point, away from Γ, VASP relaxed seven defect structures with PBEsol, and then, with r²SCAN, the best at each charge that the defect held. A relaxation stops, often at its first step in the second functional, once it is predicted to gain under 4 meV more in the first or 8 meV in the second, and that gain is counted. One that runs out of steps may have up to 50 meV left. The size correction (after Kumagai and Oba) uses a static permittivity of 8.3 to 10.5 by axis.", "O₂ is taken as no richer than at 1000 K and 1 bar, and all else is at 0 K.", "The remaining notes are on the crystal's structure and ground state.", "The gap in r²SCAN is typically 20 to 30% too narrow, by our tests."], "caution": "Some of these results are doubtful; see the notes after them.", "values": {"host_band_gap_eV": 3.42, "stable_charges": [0, -1], "further_charges_may_be_stable": true, "transition_levels": [{"charges": "0/-1", "above_valence_band_eV": 1.18, "below_conduction_band_eV": 2.25, "kind": "hole localised at the defect"}], "formation_energy_with_fermi_level_at_valence_band_top_eV": {"0": 2.46, "-1": 3.64}, "formation_energy_with_fermi_level_in_mid_gap_eV": 1.93, "growth_for_these_energies": {"favours_the_defect": "most", "chemical_potentials_from_elements_at_0_K_eV": {"Mg": -3.74, "Sb": -0.41}, "in_equilibrium_with": ["solid Mg₄Sb₂O₉ from Alexandria", "solid MgO from the Materials Project"]}, "opposite_growth": {"chemical_potentials_from_elements_at_0_K_eV": {"Mg": -4.0, "Sb": 0.0}, "in_equilibrium_with": ["elemental Sb", "solid Sb₂O₃ from the Materials Project"], "adds_to_formation_energy_eV": 0.67}, "unpaired_electrons": {"0": 1, "-1": 0}}, "structure": {"cell": {"a": 8.506, "c": 5.957}, "sites": [["Mg", "4d", 0, 0.5, 0.25], ["Sb", "8h", 0.1651, 0.1751, 0], ["O", "8g", 0.1773, 0.6773, 0.25], ["O", "8h", 0.1341, 0.4002, 0]], "relaxed_in": "r²SCAN", "starting_structure": "a calculated one from the Materials Project"}, "ground_state": {"method": "r²SCAN", "program": "our DFT code", "energy_above_hull_meV_per_atom": 0, "magnetic_order": "none"}, "notes_on_the_results": {"notes": ["Aligned by the mean electrostatic potential, HSE06's valence-band top lies 0.44 eV below r²SCAN's, and its conduction-band bottom 0.18 eV above r²SCAN's, whose gap is 2.81 eV with the supercell's settings. These values leave out spin–orbit coupling, which narrows the ground state's gap by 0.02 eV. Unless it is said below, a deep level stays put while those edges move, so its depth changes by that edge's shift.", "At the level (0/−1) the hole is localised on and around one O (one with 2 Mg and 1 Sb neighbours). Its energy is taken from the orbital that it empties, in the distorted cell with that orbital filled, since r²SCAN would spread it out, and moves with the valence-band top from r²SCAN to HSE06. In our tests holes that spread this far over their neighbours came out 0.2 to 0.3 eV too deep in a cell of the usual size. It isn't known whether the defect can turn positive, since no starting structure put a second hole into the first one's distortion.", "At a charge of −1, it has 3 O at 1.89 Å, where Sb had 3 O at 1.93 to 2.00 Å, and lies 0.6 Å off the site. At a charge of 0 the defect has the localised hole. 29% of its orbital is on one O, with 28% on one Sb and 20% on another O nearby. The first O's bond to Sb, of 2.00 Å, shortens by 0.04 Å, and its 2 bonds to Mg, of 2.05 Å, lengthen by 0.03 Å. The O moves 0.18 Å relative to those neighbours. Another bond of 2.42 Å, between one O and one Sb, shortens by 0.28 Å.", "The following capture's numbers are only for information, and aren't settled, since the carrier is loosely trapped, and in GaN such a one's emission came out 0.8 eV too low. At a charge of 0 the defect can capture an electron from the conduction-band bottom, which frees 2.25 eV. The atoms then move, by 2.9 amu^½ Å in mass-weighted distance, and give 0.84 eV to phonons, so the emission peaks at 1.41 eV. Of that relaxation, 0.26 eV is the correction for the cell's size, mostly for the ions' polarisation beyond it. The motion and its forces are only those within the cell. By the forces that set off that motion, the phonons' mean energy is 57 meV, and so the Huang–Rhys factor is 15. That makes the band 0.51 eV wide at half its height in the cold, and 0.57 eV at 300 K. The two states' parabolas cross 0.60 eV up, which is the classical barrier to capture without light. Any error in HSE06's gap passes into these energies.", "Whether the perfect crystal traps a hole as deeply isn't known.", "With the Fermi level at the valence-band top, the formation energy is 3.79 eV at a charge of +1. By these runs that charge is never stable, and in a larger cell the defect may not keep it.", "Only the nearest neighbours are listed, so longer bonds may be left out. HSE06 often makes so wide a gap too narrow, by a few tenths of an eV or, in the widest, by over 2 eV, so levels may lie further from one edge or both than is given, and one just inside the true gap may be missed. The edges' error also passes into the formation energies of charged states, and of those with a shallow or localised carrier."]}, "run_times": {"this_property": ["Our DFT code, r²SCAN single point (28 atoms, 24 k-points): 15 s on 4 vCPUs (Intel Xeon Platinum 8175M).", "Our DFT code, HSE06 single point (28 atoms, 36 k-points): 1.9 min on 16 vCPUs (AMD EPYC).", "Our DFT code, r²SCAN single point with band energies (28 atoms, 54 k-points, bands at 4 k-points): 14 s on 4 vCPUs (Intel Xeon 6975P-C).", "Our DFT code, r²SCAN DFPT Γ-point phonons, permittivity and Born charges with their ground state (28 atoms, 54 k-points, further k-points of its own for the field's response): 5.7 min on 4 vCPUs (AMD EPYC 9R45).", "pydefect, finite-size charge corrections, 10 runs: 2 to 4 s each on 4 vCPUs, summing to 27 s.", "Its runs, timed or not, include those on the perfect crystal, and any on an element, but not those behind its hull of competing phases."]}}